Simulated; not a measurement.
{"material": "amorphous SiO₂/largely crystalline HfO₂ with an oxide layer of U, at 10.9×10¹⁴ cations/cm²", "family": "thinner and thicker dipole layers between amorphous silica and largely crystalline hafnia", "design": {"dopant": "U", "codopant": null, "share": 50, "cations": 12}, "added_cations_1e14_per_cm2": {"U": 10.88}, "method": "Learned potentials made this structure. NEP89 quenched the two films, and PET-MAD relaxed them, and then, with every mass set to 25 u, melted the middle of the stack at 5000 K, held it at 3200 K for 4.5 ps, cooled it to 1400 K in 9 ps and then to 100 K, and relaxed it. r²SCAN at 500 eV (PAW, Γ point, dipole correction) then relaxed it for up to 12 steps, towards 0.12 eV/Å. Atoms tagged 0 stayed where the potentials put them, and those tagged 2 moved as one body. The undoped stacks' and crystalline oxides' values were calculated beforehand in the DFT code, with the same PAW files. A threshold shift is the vacuum step of a blank, which is the same stack with a layer of HfO₂, less this stack's. The blank's layer has as many cations as this one. What HSE06 adds to the blank is taken from a blank with eight. No cell was tested for whether bonds still join the silica to the hafnia.", "check_against_measurements": "At this dose the method failed its check. With La, Al and Y, mean shifts from the blank were 0.37 V off, where predicting no shift gives 0.29, though the three came out in the measured order. From the stack with no layer, which wasn't the check's zero, they were 0.20 V off. The measured values were interpolated or scaled from other doses, and the other elements and quantities are unchecked at this one. No measured shift was compared for U.", "limits": "There is no silicon channel, gate metal or fixed charge, and the layer was put at the interface by hand. The potentials have no explicit long-range electrostatics. PET-MAD's energies favour large dipoles more than r²SCAN's do, so it probably exaggerates differences between layers. The slab's free faces can set its gap. The melt's height is fixed by an assumed volume for each oxide, which the added thickness mostly repeats.", "note": "This is one small glass. Its step scatters from glass to glass by 0.6 to 1.2 V, depending on the layer, so only the mean of many is a prediction. A state's shares are as the DFT code divides it among the atoms, and another division would give other shares.", "zero_of_the_shifts": "The blank only adds HfO₂ to HfO₂, which should shift nothing, yet its vacuum step lies 0.41 ± 0.05 V from that of the stack with no layer, for an unknown cause. So the zero of these shifts is unsure by about that much, and those from the blank were mostly more negative than the measured ones. This layer's mean shift is negative from the blank and positive from the stack with no layer, so the calculation doesn't show which way it moves a threshold.", "threshold_shift_of_all_cells_V": {"mean": -0.301, "standard_error": 0.068, "cells": 117, "mean_from_the_stack_with_no_layer": 0.096}, "left_out_of_the_mean_because": "the gap was under 0.2 eV", "r2SCAN": {"vacuum_step_hafnia_less_silica_eV": -1.439, "slab_gap_eV": 0.023, "highest_filled_state_shares": {"O": 0.1, "Si": 0.0, "Hf": 0.0, "U": 0.9}, "lowest_empty_state_shares": {"O": 0.1, "Si": 0.0, "Hf": 0.0, "U": 0.9}, "threshold_shift_V": -0.278, "largest_force_left_eV_per_angstrom": 0.521, "dopants": {"U": {"effective_coordination_number": 4.54, "oxygen_bond_angstrom": 2.017, "share_of_its_oxygens_on_Si": 0.13, "share_of_its_oxygens_on_Hf": 0.43}}, "Si_O_Si_bridges": 44, "oxygens_on_one_Si": 8, "O_O_bonds": 1}, "structure_from_the_learned_potentials": {"cell_angstrom": [10.5, 10.5, 32.0], "elements": "O O Si O O O O O O Si Si Si Si O O Si O Si O O O Si Si O O Si O O Si O O O O Si O Si Si O O Si O O O O O O O O Si O O O Si O O O O Si Si Si Si O Si Si O O O O O Si O O Hf O O Hf O Hf Hf O O O Hf Hf O O Hf O Hf O Hf O O O Hf O Hf O O O O O Hf O O O O O O O O O O O O O O O O Hf O O Hf Hf O O O Hf O O Hf Hf O O O Hf O O Hf Hf O Hf Hf Hf U O O O U O O O O O U O U O O O O O O O U O O O U U O O O O O O O O U O O O O O O O U O U O U U", "tags": "110010010100100011101110111010101001111001101001011001010110000100111010212121212121211122222212111112212222111211112111111211222211222212212122111111111111111111111111111111111111111111111111", "positions_angstrom": [[1.899, 4.878, 11.635], [4.241, 8.664, 9.6], [0.344, 5.976, 5.948], [9.718, 9.804, 5.136], [3.761, 3.707, 10.181], [4.152, 6.838, 7.635], [7.251, 0.693, 5.021], [10.041, 5.173, 11.213], [0.529, 8.757, 7.255], [6.746, 9.272, 10.874], [0.458, 9.596, 8.627], [3.5, 6.407, 6.208], [5.956, 6.706, 11.674], [6.832, 5.11, 6.498], [0.654, 3.058, 7.68], [5.507, 4.121, 6.366], [6.82, 10.161, 9.521], [9.263, 10.285, 10.861], [6.698, 7.688, 10.577], [6.113, 8.684, 7.64], [3.171, 1.913, 8.455], [4.518, 2.764, 9.093], [7.751, 5.129, 10.312], [4.323, 5.068, 5.751], [8.149, 8.098, 15.641], [1.274, 8.895, 11.287], [6.3, 5.264, 11.052], [5.189, 3.599, 7.874], [1.494, 2.024, 8.629], [5.562, 2.706, 5.494], [0.522, 7.264, 16.287], [8.28, 10.356, 7.224], [7.126, 2.361, 12.268], [6.818, 10.139, 7.907], [4.544, 0.043, 5.104], [2.438, 3.429, 11.103], [7.089, 2.59, 13.849], [5.382, 9.596, 11.714], [9.545, 9.486, 9.46], [5.759, 1.071, 5.658], [3.595, 9.379, 7.255], [4.384, 7.114, 11.665], [7.867, 5.74, 8.828], [9.48, 6.137, 6.878], [2.828, 2.55, 12.385], [8.721, 3.647, 7.228], [3.735, 7.748, 5.246], [1.506, 8.953, 9.671], [0.486, 8.895, 5.621], [8.637, 1.242, 10.515], [0.174, 10.046, 11.677], [1.92, 6.02, 6.426], [4.563, 8.34, 8.059], [8.013, 3.576, 10.103], [1.916, 9.595, 5.176], [8.756, 5.857, 11.408], [0.292, 7.362, 5.052], [4.125, 8.662, 11.213], [7.332, 2.242, 10.665], [8.717, 0.44, 5.752], [3.476, 9.358, 5.626], [0.119, 4.393, 5.469], [10.071, 3.192, 6.463], [0.709, 5.839, 12.171], [9.642, 1.796, 5.751], [0.574, 0.648, 8.251], [2.76, 9.225, 11.852], [0.346, 1.764, 16.9], [5.838, 2.104, 9.914], [8.234, 5.179, 7.365], [8.078, 9.584, 11.731], [5.866, 0.78, 7.254], [6.577, 5.885, 25.453], [6.563, 7.314, 19.47], [4.829, 6.998, 25.162], [4.362, 0.846, 19.242], [6.576, 4.512, 26.925], [8.21, 5.057, 22.764], [1.33, 3.221, 26.553], [2.284, 3.1, 22.793], [3.079, 4.512, 26.924], [4.62, 0.486, 21.162], [8.329, 8.471, 26.549], [4.743, 8.168, 18.867], [1.331, 9.726, 24.966], [3.222, 5.772, 23.344], [8.148, 1.347, 22.383], [7.42, 3.178, 22.566], [3.077, 5.885, 25.45], [3.078, 9.762, 26.925], [10.078, 0.638, 25.449], [10.078, 4.514, 26.925], [3.079, 2.071, 26.979], [6.579, 7.321, 26.978], [1.453, 8.665, 22.943], [1.33, 4.476, 24.969], [8.16, 8.568, 22.854], [4.005, 7.138, 20.543], [1.27, 10.093, 21.504], [3.291, 9.624, 19.056], [8.142, 4.672, 20.751], [8.327, 4.476, 24.97], [8.329, 3.221, 26.552], [9.287, 3.404, 18.747], [10.079, 2.073, 26.977], [3.078, 7.321, 26.975], [4.829, 1.75, 25.162], [10.079, 7.324, 26.977], [4.664, 1.046, 17.198], [10.119, 5.343, 23.298], [0.252, 2.541, 21.137], [8.327, 9.726, 24.965], [6.646, 0.438, 23.306], [9.971, 1.033, 23.306], [8.357, 9.905, 21.404], [7.536, 1.632, 20.415], [8.328, 7.001, 25.161], [1.396, 6.887, 21.857], [2.154, 1.526, 19.26], [8.058, 10.381, 19.346], [6.067, 6.125, 15.777], [4.274, 4.471, 13.807], [1.313, 1.471, 22.583], [6.578, 0.635, 25.452], [10.124, 5.978, 19.545], [2.929, 0.42, 23.369], [10.078, 9.764, 26.918], [1.33, 8.471, 26.549], [4.828, 9.723, 24.968], [1.33, 1.753, 25.162], [4.75, 9.991, 22.823], [1.548, 4.89, 22.757], [4.829, 4.474, 24.967], [6.579, 2.071, 26.978], [6.579, 9.762, 26.924], [4.829, 8.469, 26.551], [5.497, 3.615, 16.291], [8.328, 1.752, 25.161], [3.078, 0.636, 25.453], [1.281, 10.106, 19.437], [1.328, 7.001, 25.16], [4.805, 6.71, 22.42], [10.078, 5.886, 25.453], [4.829, 3.22, 26.551], [8.312, 6.504, 19.455], [0.664, 9.621, 17.554], [6.59, 7.052, 13.121], [4.792, 2.801, 19.584], [0.04, 1.762, 15.046], [10.022, 0.669, 19.369], [10.203, 10.125, 15.085], [3.131, 7.009, 18.153], [2.709, 9.592, 15.989], [7.324, 4.087, 14.401], [7.142, 4.477, 16.548], [6.679, 4.838, 18.66], [2.79, 7.837, 16.017], [2.68, 5.995, 15.71], [0.886, 7.415, 11.805], [4.187, 7.882, 14.383], [6.57, 5.98, 23.387], [6.014, 10.018, 18.998], [9.582, 3.84, 15.748], [8.51, 5.82, 17.182], [6.435, 1.003, 16.319], [2.008, 4.653, 20.603], [8.369, 6.966, 21.685], [8.871, 8.504, 18.81], [0.432, 2.743, 19.067], [9.618, 8.933, 16.623], [10.338, 1.977, 13.3], [5.422, 5.004, 21.27], [0.441, 5.751, 13.782], [1.517, 3.558, 15.042], [1.365, 2.598, 10.155], [2.76, 1.393, 14.858], [5.005, 8.25, 16.868], [8.216, 10.433, 17.262], [0.551, 5.154, 15.839], [8.044, 1.662, 14.865], [10.056, 8.399, 23.327], [5.633, 1.98, 14.316], [1.117, 4.579, 17.762], [6.039, 8.393, 22.53], [7.163, 2.269, 17.586], [6.147, 9.994, 15.04], [6.411, 3.58, 20.343], [3.494, 8.354, 22.886], [6.072, 7.894, 14.966], [1.127, 8.104, 19.558], [3.597, 2.921, 14.344], [1.916, 6.408, 19.817]]}, "structure_after_r2SCAN": {"cell_angstrom": [10.5, 10.5, 32.0], "elements": "O O Si O O O O O O Si Si Si Si O O Si O Si O O O Si Si O O Si O O Si O O O O Si O Si Si O O Si O O O O O O O O Si O O O Si O O O O Si Si Si Si O Si Si O O O O O Si O O Hf O O Hf O Hf Hf O O O Hf Hf O O Hf O Hf O Hf O O O Hf O Hf O O O O O Hf O O O O O O O O O O O O O O O O Hf O O Hf Hf O O O Hf O O Hf Hf O O O Hf O O Hf Hf O Hf Hf Hf U O O O U O O O O O U O U O O O O O O O U O O O U U O O O O O O O O U O O O O O O O U O U O U U", "tags": "110010010100100011101110111010101001111001101001011001010110000100111010212121212121211122222212111112212222111211112111111211222211222212212122111111111111111111111111111111111111111111111111", "positions_angstrom": [[1.832, 4.954, 11.459], [4.223, 8.737, 9.576], [0.344, 5.976, 5.948], [9.718, 9.804, 5.136], [3.724, 3.732, 10.104], [4.152, 6.838, 7.635], [7.251, 0.693, 5.021], [9.958, 5.332, 10.985], [0.529, 8.757, 7.255], [6.712, 9.229, 10.87], [0.458, 9.596, 8.627], [3.5, 6.407, 6.208], [5.804, 6.651, 11.583], [6.832, 5.11, 6.498], [0.654, 3.058, 7.68], [5.507, 4.121, 6.366], [6.797, 10.138, 9.526], [9.226, 10.26, 10.841], [6.626, 7.649, 10.565], [6.113, 8.684, 7.64], [3.151, 1.895, 8.422], [4.483, 2.746, 9.055], [7.647, 5.062, 10.293], [4.323, 5.068, 5.751], [7.702, 8.016, 15.322], [1.237, 8.904, 11.297], [6.163, 5.218, 10.954], [5.189, 3.599, 7.874], [1.484, 2.014, 8.603], [5.562, 2.706, 5.494], [0.178, 7.314, 15.717], [8.28, 10.356, 7.224], [6.944, 2.14, 12.232], [6.818, 10.139, 7.907], [4.544, 0.043, 5.104], [2.382, 3.496, 10.992], [6.763, 2.46, 13.784], [5.357, 9.548, 11.734], [9.534, 9.477, 9.44], [5.759, 1.071, 5.658], [3.595, 9.379, 7.255], [4.247, 7.1, 11.538], [7.868, 5.708, 8.839], [9.48, 6.137, 6.878], [2.739, 2.631, 12.293], [8.721, 3.647, 7.228], [3.735, 7.748, 5.246], [1.473, 8.913, 9.68], [0.486, 8.895, 5.621], [8.585, 1.207, 10.499], [0.138, 10.06, 11.662], [1.92, 6.02, 6.426], [4.563, 8.34, 8.059], [7.904, 3.508, 10.118], [1.916, 9.595, 5.176], [8.615, 5.735, 11.461], [0.292, 7.362, 5.052], [4.07, 8.684, 11.179], [7.237, 2.153, 10.638], [8.717, 0.44, 5.752], [3.476, 9.358, 5.626], [0.119, 4.393, 5.469], [10.071, 3.192, 6.463], [0.614, 5.841, 12.05], [9.642, 1.796, 5.751], [0.574, 0.648, 8.251], [2.725, 9.272, 11.835], [0.122, 1.615, 16.816], [5.754, 2.034, 9.87], [8.234, 5.179, 7.365], [8.061, 9.515, 11.703], [5.866, 0.78, 7.254], [6.157, 5.618, 25.312], [6.18, 7.178, 19.302], [4.408, 6.731, 25.02], [3.97, 0.72, 19.12], [6.156, 4.245, 26.784], [7.786, 4.843, 22.613], [0.91, 2.954, 26.412], [1.858, 2.854, 22.613], [2.659, 4.245, 26.782], [4.225, 0.195, 21.003], [7.909, 8.204, 26.407], [4.35, 8.01, 18.781], [0.911, 9.46, 24.825], [2.825, 5.495, 23.189], [7.752, 1.155, 22.335], [7.021, 2.981, 22.449], [2.657, 5.618, 25.309], [2.658, 9.495, 26.784], [9.658, 0.371, 25.308], [9.658, 4.248, 26.784], [2.658, 1.804, 26.838], [6.158, 7.054, 26.836], [1.051, 8.442, 22.779], [0.91, 4.209, 24.828], [7.752, 8.386, 22.68], [3.601, 6.88, 20.372], [0.858, 9.867, 21.343], [2.895, 9.492, 18.902], [7.858, 4.423, 20.595], [7.906, 4.209, 24.829], [7.909, 2.954, 26.411], [8.951, 3.188, 18.464], [9.658, 1.806, 26.836], [2.657, 7.054, 26.834], [4.408, 1.483, 25.021], [9.658, 7.057, 26.835], [4.176, 1.072, 17.043], [9.7, 5.097, 23.157], [-0.277, 2.287, 21.043], [7.907, 9.459, 24.824], [6.23, 0.181, 23.174], [9.584, 0.754, 23.2], [7.955, 9.709, 21.243], [7.198, 1.436, 20.427], [7.908, 6.734, 25.02], [1.037, 6.632, 21.7], [1.77, 1.352, 19.256], [7.646, 10.343, 19.178], [5.972, 5.968, 15.826], [3.926, 4.26, 14.159], [0.896, 1.222, 22.418], [6.158, 0.368, 25.311], [9.733, 5.791, 19.479], [2.502, 0.147, 23.219], [9.658, 9.497, 26.777], [0.909, 8.204, 26.408], [4.408, 9.456, 24.826], [0.91, 1.486, 25.021], [4.34, 9.732, 22.685], [1.131, 4.651, 22.608], [4.409, 4.207, 24.826], [6.159, 1.804, 26.837], [6.159, 9.495, 26.782], [4.409, 8.202, 26.41], [5.773, 3.249, 16.315], [7.908, 1.485, 25.02], [2.658, 0.369, 25.312], [0.887, 9.883, 19.267], [0.908, 6.734, 25.019], [4.412, 6.447, 22.26], [9.657, 5.62, 25.312], [4.409, 2.953, 26.41], [7.947, 6.391, 19.33], [0.433, 9.28, 17.384], [6.328, 6.886, 13.091], [4.438, 2.662, 19.571], [-0.232, 1.648, 14.983], [9.662, 0.507, 19.134], [9.806, 10.027, 15.03], [2.654, 6.986, 18.032], [2.53, 9.628, 15.85], [7.054, 4.014, 14.166], [7.258, 4.418, 16.285], [6.678, 4.717, 18.384], [2.414, 7.88, 15.956], [2.342, 6.006, 15.676], [0.846, 7.446, 11.884], [3.896, 7.726, 14.291], [6.141, 5.739, 23.261], [5.579, 9.861, 18.779], [9.298, 3.723, 15.613], [8.532, 5.894, 16.888], [6.047, 0.885, 16.347], [1.466, 4.382, 20.437], [7.917, 6.747, 21.542], [8.485, 8.402, 18.636], [0.076, 2.572, 19.006], [9.238, 8.74, 16.476], [10.012, 1.954, 13.262], [5.196, 4.842, 21.039], [0.261, 5.529, 13.606], [1.304, 3.442, 15.125], [1.326, 2.608, 10.109], [2.099, 1.136, 14.439], [4.597, 8.006, 16.768], [7.857, 10.257, 17.052], [0.292, 5.132, 15.701], [7.674, 1.634, 14.922], [9.65, 8.143, 23.143], [5.294, 1.863, 14.212], [0.802, 4.724, 17.654], [5.623, 8.143, 22.349], [6.662, 1.691, 18.049], [5.648, 9.928, 15.106], [6.168, 3.396, 20.079], [3.087, 8.09, 22.734], [5.728, 7.758, 14.888], [0.672, 7.906, 19.52], [3.207, 2.64, 14.334], [1.47, 6.178, 19.637]]}, "run_times": ["melt and quench of 2 cells with the learned potential PET-MAD, 64 runs (192 atoms): 3,184 to 7,906 s each on 4 vCPUs (AMD EPYC, Intel Xeon).", "r²SCAN relaxation, 128 runs (192 atoms): 1,016 to 10,690 s each on 16 vCPUs (AMD EPYC, Intel Xeon).", "HSE06 single point, 4 runs (192 atoms): 844 to 1,442 s each on 16 vCPUs (AMD EPYC)."]}